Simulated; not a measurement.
{"formula": "BaMgH3F", "space_group": "Cmcm", "property": "band gap", "method": {"name": "HSE06, without phonons or spin–orbit coupling, but for the values that name the coupling", "program": "dft", "known_error": "In our tests on 150 semiconductors to which it gave 1 to 4 eV, HSE06 missed the measured gap by 0.3 eV on average, and was up to about 1 eV too narrow in ionic ones."}, "notes": ["HSE06's band edges were sought on its k-mesh, at points where the ground state's bands lie at or near their edges, and where its own levels pointed to a narrower gap. So a place that symmetry doesn't fix is usually taken from those bands, and is only rough.", "Coordinates of k are in the reciprocal axes of the conventional cell."], "values": {"band_gap_eV": 2.7, "gap_type": "indirect", "valence_top_at": "zone-boundary point k = (0, 1, 0)", "conduction_bottom_at": "Γ", "least_direct_gap_eV": 3.21, "least_direct_gap_at": "near k = (0, 0.36, 0)", "band_gap_with_spin_orbit_eV": 2.7}, "structure": {"cell": {"a": 4.163, "b": 13.703, "c": 5.647}, "sites": [["Ba", "4c", 0, 0.3636, 0.25], ["Mg", "4c", 0, 0.096, 0.25], ["H", "4a", 0, 0, 0], ["H", "8f", 0, 0.1899, 0.0093], ["F", "4c", 0, 0.5831, 0.25]], "relaxed_in": "r²SCAN", "starting_structure": "a calculated one, made by putting other elements into a structure from the Materials Project or the Crystallography Open Database and relaxing it with the learned potential PET-OMat"}, "ground_state": {"method": "r²SCAN", "program": "dft", "energy_above_hull_meV_per_atom": 24, "band_gap_eV": 2.23, "magnetic_order": "none"}, "notes_on_the_results": {"notes": ["Spin–orbit coupling doesn't change the gap in r²SCAN on this structure, and so is taken not to change HSE06's."]}, "run_times": {"this_property": ["HSE06 single point with band energies (12 atoms, 72 k-points, bands at 1 k-point): 15 s on 16 vCPUs (Intel Xeon).", "r²SCAN+SOC single point with band energies (12 atoms, 72 k-points, with a search for the band edges over many further k-points): 8 s on 16 vCPUs (Intel Xeon).", "Together these used 6.1 vCPU-minutes.", "Of these, the runs added for a study of the band edges with spin–orbit coupling (methods run: r²SCAN+SOC) used 2.1 vCPU-minutes.", "A calculation may also rest on runs that weren't added for it."]}}